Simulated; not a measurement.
{"formula": "Ba3Pt7Au2", "space_group": "R-3m", "property": "Bader charges", "method": {"name": "r²SCAN, with Bader's analysis of the density", "program": "our DFT code", "known_error": "In our tests on over 100 crystals, our DFT code's and VASP's mean charges of an element differed by 0.01 e in the median, and by about 0.3 e at most, in perchlorates, where our DFT code's match a calculation with all the electrons."}, "notes": ["Sites are numbered by element in the order of the structure's list, and are given only where an element's atoms differ by 0.05 e or more.", "A Bader charge is not an oxidation state: in a salt it's usually smaller, and in an alloy it also counts how the atoms share the space.", "Our own script averages the atoms' charges, and gives any maximum of the density on a bond between two like atoms of a non-metal or metalloid to those atoms.", "Electrons between the atoms, as in an electride, count as an atom's unless the density has a maximum there.", "The values leave out spin–orbit coupling."], "values": {"mean_charges_e": {"Ba": 1.31, "Pt": -0.49, "Au": -0.23}, "charges_of_unlike_sites_e": {"Ba1": 1.39, "Ba2": 1.27, "Pt1": -0.54, "Pt2": -0.49}, "mean_basin_volumes_Å3": {"Ba": 22.2, "Pt": 20.7, "Au": 19.3}}, "structure": {"cell": {"a": 5.635, "c": 27.243}, "sites": [["Ba", "3a", 0, 0, 0], ["Ba", "6c", 0, 0, 0.1405], ["Pt", "3b", 0, 0, 0.5], ["Pt", "18h", 0.1667, 0.8333, 0.4166], ["Au", "6c", 0, 0, 0.3324]], "relaxed_in": "r²SCAN", "starting_structure": "a calculated one from the Alexandria database"}, "ground_state": {"method": "r²SCAN", "program": "our DFT code", "energy_above_hull_meV_per_atom": 0, "magnetic_order": "none"}, "run_times": {"this_property": ["Our DFT code, r²SCAN single point with Bader charges (12 atoms, 392 k-points): 37 s on 4 vCPUs (AMD EPYC)."]}}